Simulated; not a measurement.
{"formula": "ZnGeN2", "space_group": "Pna2_1", "property": "relaxed structure and ground state", "method": {"name": "LAK", "program": "VASP 6.6.1", "in_general": "The crystal is relaxed with density functional theory in VASP, a plane-wave PAW code, using LAK, a meta-GGA functional, with spin. DFT starts from a learned potential's guess (PET-MAD or PET-OMat) where that lies near the starting structure, and from the starting structure too where the guess goes far. A few collinear magnetic orders are tried wherever a moment survives, and the relaxation keeps the starting symmetry unless such an order lowers it. All this is at 0 K, for perfectly ordered crystals, without zero-point energy, spin–orbit coupling, a Hubbard U or long-range dispersion forces. VASP gives the energies, forces and stresses, and our own optimiser moves the atoms and the cell, with the stress corrected for the finite cutoff."}, "structure": {"cell": {"a": 5.519, "b": 6.514, "c": 5.25}, "sites": [["Zn", "4a", 0.0847, 0.124, 0], ["Ge", "4a", 0.0765, 0.6254, 0.0028], ["N", "4a", 0.065, 0.6092, 0.3607], ["N", "4a", 0.0988, 0.1414, 0.3958]], "relaxed_in": "LAK", "starting_structure": "a measured one from the Crystallography Open Database", "before_relaxation": {"space_group": "Pna2_1", "cell": {"a": 5.454, "b": 6.441, "c": 5.194}, "sites": [["Zn", "4a", 0.083, 0.12, 0], ["Ge", "4a", 0.083, 0.625, 0], ["N", "4a", 0.07, 0.615, 0.365], ["N", "4a", 0.095, 0.14, 0.385]]}}, "values": {"volume_Å3_per_atom": 11.79, "density_g_per_cm3": 5.84, "formation_energy_eV_per_atom": -0.317, "band_gap_eV": 2.38, "least_direct_gap_eV": 2.38, "magnetic_order": "none"}, "measured": ["Measured at an unlisted temperature: a = 5.454 Å, b = 6.441 Å and c = 5.194 Å (Wintenberger et al., Materials Research Bulletin 8, 1049, 1973; COD 1528213). The relaxed volume is 3.4% larger. In the measured cell, the relaxed fractional coordinates put every atom within 0.06 Å of its measured place."], "notes_on_the_results": {"notes": ["Relaxed ZnGeN₂: space group Pna2_1, 16 atoms in the primitive cell, 11.79 Å³ per atom, 5.84 g/cm³", "Neighbours: Zn has 4 N (1 at 2.06, 1 at 2.07 and 2 at 2.08 Å) [ZnN₄ tetrahedron, angles 107 to 114°]. Ge has 4 N (1 at 1.87, 2 at 1.88 and 1 at 1.89 Å) [GeN₄ tetrahedron]. N1 has 2 Ge at 1.87 and 1.88 Å and 2 Zn at 2.06 and 2.07 Å. N2 has 2 Ge at 1.88 and 1.89 Å (116° apart) and 2 Zn at 2.08 Å. The shortest Zn–Ge distance is 3.16 Å, Ge–Ge 3.20 Å and Zn–Zn 3.21 Å.", "Formation energy: −0.317 eV per atom, from hcp Zn (space group P6_3/mmc), Ge (space group Fd-3m) and N₂ molecules.", "Magnetism: no moments survive from a start with parallel spins.", "Band gap (LAK): 2.38 eV, direct, at Γ."]}, "run_times": {"this_calculation": ["VASP, LAK single point, 2 runs (16 atoms): 5.6 min (36 k-points, spin-polarised, light settings) and 7.2 min (120 k-points) on 4 vCPUs (AMD EPYC).", "The learned potential PET-OMat, finite-difference Hessian to precondition DFT's relaxation (16 atoms): 10 s on 4 vCPUs (Intel Xeon).", "VASP, LAK relaxation (16 atoms, 36 k-points, 4 steps): 5.2 min on 16 vCPUs (AMD EPYC).", "VASP, LAK single point with band energies (16 atoms, 48 k-points, bands at 67 k-points): 4.7 min on 16 vCPUs (Intel Xeon).", "Together these used 3.5 vCPU-hours."]}}